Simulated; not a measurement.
{"formula": "CaTaO2N", "space_group": "Pmc2_1", "property": "large polarons", "method": {"name": "r²SCAN, by Fröhlich's model and Feynman's solution of it, from the band masses, the Born charges and the vibrations at Γ", "program": "dft", "known_error": "In our tests on six simple semiconductors and halides, the electrons' coupling lay within 20% of the value that follows from measurements in five (listed by Devreese, arXiv:cond-mat/0004497) and was half of it in CuCl (whose measured phonon we took from memory), and holes, edges of d or f bands and compounds of Pb, Bi or Po weren't tested."}, "notes": ["Spin–orbit coupling is left out. Where an edge is made of the levels of Ta, other than s levels, it can change that carrier's mass severalfold, and the other values change with the mass.", "Masses are in electron masses, at the polar phonons' energy from each band edge, and α is the Fröhlich coupling. The model leaves out short-range forces, which can trap a carrier whatever its α.", "Here k is in the reciprocal vectors of the cell that is given.", "The remaining notes are on the crystal's structure and ground state.", "The gap in r²SCAN is typically 20 to 30% too narrow, by our tests."], "caution": "The crystal's structure or ground state is in some doubt; see the notes after the results.", "structure": {"cell": {"a": 7.788, "b": 5.559, "c": 5.667}, "sites": [["Ca", "2a", 0, 0.2352, 0], ["Ca", "2b", 0.5, 0.2565, 0.0825], ["Ta", "4c", 0.2543, 0.2645, 0.5469], ["O", "2a", 0, 0.329, 0.5475], ["O", "2b", 0.5, 0.1531, 0.5026], ["O", "4c", 0.2034, 0.0378, 0.2348], ["N", "4c", 0.2953, 0.4643, 0.8154]], "relaxed_in": "r²SCAN", "starting_structure": "a calculated one from the Materials Project"}, "values": {"electron_frohlich_coupling": 1.82, "electron_polaron_binding_meV": 145, "electron_polaron_mass_m_e": 1.3, "hole_frohlich_coupling": null, "hole_polaron_binding_meV": null, "hole_polaron_mass_m_e": null, "mean_longitudinal_polar_phonon_meV": 78}, "ground_state": {"method": "r²SCAN", "program": "dft", "energy_above_hull_meV_per_atom": 1, "magnetic_order": "none"}, "notes_on_the_results": {"notes": ["ε∞ is 6.09 and ε₀ is 62.1, and 1/ε∞ − 1/ε₀, as a mean over directions, is 0.149. The longitudinal polar modes that screen most lie between 51 and 112 meV.", "Electrons, at Γ: the conductivity mass is 0.89, and α uses ⟨√m⟩² = 0.83. Summed over the polar modes, α is 1.82, and with a mean phonon of 78 meV the length √(ħ/2mω) is 7.7 Å. The polaron is bound by 145 meV, and its mass is 1.3.", "Holes, at the zone-boundary point k = (0.5, 0, 0): the conductivity mass is 1.1, and α uses ⟨√m⟩² = 2.3. Summed over the polar modes, α is 3.15, and with a mean phonon of 78 meV the length √(ħ/2mω) is 4.6 Å. The polaron is bound by 256 meV, and its mass is 3.9. With the band's anisotropy, the coupling adds to the polaron's mass, to first order, as α = 5.59 would in a round band. By direction and band, the masses run from about 0.37 to 23 or more, so one mass stands for them only roughly. The polaron's mass is unsure, since at so strong a coupling it rises steeply with any error in α, and the carrier may trap itself. Many carriers would lie further from the edge than the band was followed, so the conductivity mass and the polaron's mass are rough. None of these numbers for the holes counts as a value, since in r²SCAN another valley at a point near k = (0, 0.24, 0), or a flat stretch of the band, lies within 0.05 eV of their edge, and the model leaves that out.", "Each band within 0.12 eV of an edge is calculated out to 0.4 Å⁻¹ from it, and interpolated smoothly between the calculated directions. The conductivity mass is from the carriers' mean squared speed in those bands, by Boltzmann's weights. Their kT is set to two fifths of the phonons' energy, so that a parabolic band's current would be carried at that energy.", "For the coupling and the range of masses, a band is taken as a parabola in each direction, which understates α and the polaron's mass where it flattens further out. Where it doesn't reach the phonons' energy, the parabola is fitted where it comes nearest to that, and is rough. In the coupling, a split-off band counts by its Boltzmann factor at 300 K, or is left out if it's over 0.04 eV away and flat in some direction. A polaron's mass is the conductivity mass times the factor that Feynman's whole solution gives for the ellipsoid that best fits its band.", "The remaining notes are on the crystal's structure and ground state.", "Learned potentials relaxed some other structures of this formula and put them higher, and DFT didn't calculate them, so one may still be lower."]}, "run_times": {"this_property": ["r²SCAN DFPT Γ-point phonons, permittivity and Born charges with their ground state (20 atoms, 72 k-points, further k-points of its own for the field's response): 88 s on 16 vCPUs (Intel Xeon).", "r²SCAN single point with band energies, 2 runs (20 atoms, 36 k-points, bands at 56 k-points): 12 to 17 s each on 16 vCPUs (AMD EPYC).", "r²SCAN single point with band energies, 2 runs (20 atoms, 36 k-points, bands at 8 k-points): 9 to 10 s each on 4 vCPUs (AMD EPYC).", "Together these used 32 vCPU-minutes."]}}